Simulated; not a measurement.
{"formula": "Ca2GaNbO6", "space_group": "C2/m", "property": "effective masses", "method": {"name": "r²SCAN without spin–orbit coupling or phonons, as the bare bands' conductivity masses, averaged over each edge's carriers at 300 K", "program": "Our DFT code and BoltzTraP2 26.3.1", "known_error": "In our tests against HSE06 with spin–orbit coupling, r²SCAN's mean masses were 8% off for the electrons of 12 semiconductors and 13% off for the holes of nine, which were mostly too light."}, "notes": ["A carrier's mass is the harmonic mean over directions.", "The distance to the next band is the least at one k-point, among the states within 0.1 eV of the edge.", "Coordinates of k are in the reciprocal axes of the conventional cell.", "The remaining notes are on the crystal's structure and ground state.", "In a wide-gap oxide of Ti, V, Nb, Ta, Mo or W, the gap in r²SCAN is typically 0 to 15% below the measured edge of absorption, by our tests."], "values": {"electron_mass_mₑ": 1.4, "electron_masses_by_direction_mₑ": {"along b": 1.1, "at 10° from [10−1]": 1.4, "at 25° from [101]": 1.9}, "electron_density_of_states_mass_mₑ": 1.5, "effective_density_of_conduction_states_at_300_K_per_cm3": 4.6e+19, "conduction_bottom_at": "zone-boundary point k = (1, 0, 0)", "distance_to_the_next_conduction_band_eV": 0.08, "hole_mass_mₑ": 1.9, "hole_masses_by_direction_mₑ": {"along b": 1.3, "along c": 1.4, "normal to the bc plane": 15}, "hole_density_of_states_mass_mₑ": 3.2, "effective_density_of_valence_states_at_300_K_per_cm3": 1.4e+20, "valence_top_at": "zone-boundary point k = (1, 0, 0)", "distance_to_the_next_valence_band_eV": 0.15}, "structure": {"cell": {"a": 9.423, "b": 5.478, "c": 5.475, "beta": 125.27}, "sites": [["Ca", "4i", 0.2511, 0, 0.7659], ["Ga", "2a", 0, 0, 0], ["Nb", "2d", 0, 0.5, 0.5], ["O", "4i", 0.2507, 0, 0.3411], ["O", "8j", 0.0492, 0.2491, 0.7998]], "relaxed_in": "r²SCAN", "starting_structure": "a calculated one from the Alexandria database"}, "ground_state": {"method": "r²SCAN", "program": "our DFT code", "energy_above_hull_meV_per_atom": 18, "magnetic_order": "none"}, "repeats": [{"of": "a calculation of effective masses", "report": ["Carrier masses, on the structure that our DFT code relaxed, by BoltzTraP2 on VASP's bands in r²SCAN without spin–orbit coupling, whose gap is 3.99 eV. They are averaged over the carriers in all of a band edge's valleys at 300 K, with one relaxation time. Below, k is in the reciprocal axes of the conventional cell.", "Electrons, whose edge lies at the zone-boundary point k = (1, 0, 0): 1.15 mₑ along b, 1.23 at 5° from [10−1] and 1.65 at 24° from the normal to the ab plane, with a harmonic mean of 1.31. Their density-of-states mass, with all bands and valleys, is 1.34 mₑ. At the edge's own wavevector, the next band lies 0.20 eV higher. Among the states within 0.1 eV of the edge, that vertical distance falls to about 0.10 eV.", "Holes, whose edge lies at the zone-boundary point k = (1, 0, 0): 1.31 mₑ along b, 1.40 along c and 15.2 normal to the bc plane, with a harmonic mean of 1.94. Their density-of-states mass, with all bands and valleys, is 3.21 mₑ. At the edge's own wavevector, the next band lies 0.76 eV lower. Among the states within 0.1 eV of the edge, that vertical distance falls to about 0.15 eV.", "Each run chooses its own uniform k-mesh, which here has 432 points, so part of any difference from another run may be the mesh's."], "run_times": {"this_calculation": ["BoltzTraP2, band interpolation and Boltzmann transport (10 atoms, 8 bands, 639 irreducible k-points): 9 s on 4 vCPUs (AMD EPYC)."]}}], "run_times": {"this_property": ["Our DFT code, r²SCAN single point with band energies (10 atoms, 72 k-points, bands at 121 k-points): 13 s on 4 vCPUs (AMD EPYC).", "Our DFT code, r²SCAN single point with band energies, 4 runs (10 atoms, 72 k-points): from 9 s (bands at 287 k-points) to 12 s (bands at 320 k-points) on 16 vCPUs (AMD EPYC), summing to 41 s.", "BoltzTraP2, band interpolation and Boltzmann transport (10 atoms, 8 bands, 636 irreducible k-points): 13 s on 4 vCPUs (AMD EPYC).", "Together these used 13 vCPU-minutes."]}}